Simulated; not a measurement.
{"formula": "TmMnO3", "space_group": "P6_3cm", "property": "electric field gradients and quadrupole couplings", "method": {"name": "r²SCAN+U (U = 1.7 eV on Mn)", "program": "our DFT code", "known_error": "In our tests on 74 crystals, none a known magnet or with a U, 83 quadrupole couplings lay typically 10% from the measured ones, but small ones can be far off, and in four salts with nearly degenerate d orbitals Fe's Mössbauer splittings were mostly 1.6 to 3 times too large."}, "notes": ["The gradients are for atoms at rest. Vzz is the tensor's principal value of largest size. A coupling is the size of eQVzz/h, for the isotope's tabulated quadrupole moment Q (Stone, IAEA, INDC(NDS)-0833, 2021). A site's number counts its element's sites in the structure's order.", "Any hyperfine field from the 4f moments of Tm is left out.", "The remaining notes are on the crystal's structure and ground state.", "Tm is calculated as trivalent, with its 4f electrons held in the core, so their moment and levels are left out. Its PAW file is pslibrary's, regenerated with an added f projector that was set by agreement with VASP.", "Tm's empty 4f level may really lie below the conduction band, and narrow the gap.", "In our tests on oxides, the gap in r²SCAN with a U missed measured ones by 0.5 eV on average, and was about as often too wide as too narrow.", "r²SCAN+U can choose the wrong magnetic order, or give one to a crystal that really has none."], "caution": "Some of these results are doubtful; see the notes after them.", "values": {"sites": {"Tm1": {"Vzz_1e21_V_per_m2": null}, "Tm2": {"Vzz_1e21_V_per_m2": null}, "Mn": {"Vzz_1e21_V_per_m2": 1.54, "asymmetry": 0.15, "isotope": "55Mn", "quadrupole_coupling_size_MHz": 12.3, "highest_NQR_line_MHz": 3.66}, "O1": {"Vzz_1e21_V_per_m2": -7.19, "asymmetry": 0.02, "isotope": "17O", "quadrupole_coupling_size_MHz": 4.45, "highest_NQR_line_MHz": 1.34}, "O2": {"Vzz_1e21_V_per_m2": -6.72, "asymmetry": 0.03, "isotope": "17O", "quadrupole_coupling_size_MHz": 4.16, "highest_NQR_line_MHz": 1.25}, "O3": {"Vzz_1e21_V_per_m2": 4.49, "asymmetry": 0.17, "isotope": "17O", "quadrupole_coupling_size_MHz": 2.78, "highest_NQR_line_MHz": 0.829}, "O4": {"Vzz_1e21_V_per_m2": 4.54, "asymmetry": 0.1, "isotope": "17O", "quadrupole_coupling_size_MHz": 2.81, "highest_NQR_line_MHz": 0.842}}}, "structure": {"cell": {"a": 6.046, "c": 11.359}, "sites": [["Tm", "2a", 0, 0, 0], ["Tm", "4b", "1/3", "2/3", 0.0454], ["Mn", "6c", 0.3335, 0, 0.2758], ["O", "2a", 0, 0, 0.3014], ["O", "4b", "1/3", "2/3", 0.254], ["O", "6c", 0.3048, 0, 0.1111], ["O", "6c", 0.3614, 0, 0.4401]], "relaxed_in": "r²SCAN+U (U = 1.7 eV on Mn)", "starting_structure": "a calculated one from the Materials Project"}, "ground_state": {"method": "r²SCAN+U", "program": "our DFT code", "energy_above_hull_meV_per_atom": 0, "magnetic_order_without_4f_moments": "ferrimagnetic", "kind_of_order_is_decided_in_this_method": false}, "notes_on_the_results": {"notes": ["In 10²¹ V/m², Vzz comes out as −1.06 (asymmetry 0.04) at Tm1 and +12.5 (asymmetry 0.01) at Tm2. That isn't given as a value, since the 4f electrons are frozen as a round shell, which leaves out their own gradient.", "Among the atoms of Mn, Vzz lies along 6 different directions.", "By Löwdin's projections, Mn's d orbitals hold 5.07 electrons, and dxy + dx²−y² − (dxz + dyz)/2 − dz² is +0.34, with z along the axis of Vzz. These counts move charge from anions to cations, so they compare only between sites with like neighbours, and to about 0.03 electron. A positive imbalance makes Vzz more positive, but uneven p orbitals, which aren't counted, often outweigh it.", "The gradients are those of the magnetic state, whose order, uneven filling of the orbitals or slight distortion can give a site a gradient or an asymmetry that the structure's symmetry forbids. Where it makes a site's atoms differ, the largest is given. Vzz runs from +1.04 to +1.54 at Mn. An NQR line leaves out the hyperfine field of that order, which would split it.", "The remaining notes are on the crystal's structure and ground state.", "The magnetic order is undecided, since the lowest states are too close to rank with confidence.", "The gap depends on the order: in r²SCAN+U and on the same k-points, another state, with opposed spins and no net moment, has a gap that is 0.05 eV wider.", "The electrons with a U may settle in several states, and this is the lowest that a search found in this cell."]}, "run_times": {"this_property": ["Our DFT code, r²SCAN+U single point with electric field gradients (30 atoms, 144 k-points, spin-polarised): 87 s on 16 vCPUs (AMD EPYC).", "Our DFT code, r²SCAN+U single point (30 atoms, 144 k-points, spin-polarised): 1.9 min on 16 vCPUs (AMD EPYC).", "Together these used 53 vCPU-minutes."]}}